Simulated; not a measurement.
{"formula": "Au7Sb3", "space_group": "Immm", "property": "Mössbauer parameters", "of": {"nucleus": "197Au"}, "method": {"name": "r²SCAN", "program": "dft", "known_error": "Those of linear gold(I) were 11 to 38% too small, and those of square-planar gold(III) up to 1.9 mm/s off, most of all where the measured one is near zero."}, "notes": ["Spin–orbit coupling is left out, which can move the gradients at and beside Au and Sb. In our tests it moved some heavy elements' by next to nothing, and Bi's in Bi₂Se₃ by over half.", "The line was fitted to shifts from −1.47 to +2.45 mm/s, so one outside that range may be further off."], "caution": "Some of these results are doubtful; see the notes after them.", "structure": {"cell": {"a": 3.948, "b": 5.559, "c": 19.887}, "sites": [["Au", "2a", 0, 0, 0], ["Au", "4i", 0, 0, 0.4011], ["Au", "4j", 0.5, 0, 0.0988], ["Au", "4j", 0.5, 0, 0.3022], ["Sb", "2d", 0.5, 0, 0.5], ["Sb", "4i", 0, 0, 0.1961]], "relaxed_in": "r²SCAN", "starting_structure": "a calculated one from the Alexandria database"}, "values": {"sites": {"Au1": {"isomer_shift_mm_per_s": null, "quadrupole_splitting_mm_per_s": null}, "Au2": {"isomer_shift_mm_per_s": null, "quadrupole_splitting_mm_per_s": -0.3, "Vzz_1e21_V_per_m2": -2.84, "asymmetry": 0.21, "Vzz_axis": "along b (towards a neighbouring Au)"}, "Au3": {"isomer_shift_mm_per_s": null, "quadrupole_splitting_mm_per_s": 0.3, "Vzz_1e21_V_per_m2": 2.82, "asymmetry": 0.32, "Vzz_axis": "along a"}, "Au4": {"isomer_shift_mm_per_s": null, "quadrupole_splitting_mm_per_s": -0.51, "Vzz_1e21_V_per_m2": -4.82, "asymmetry": 0.02, "Vzz_axis": "along b (towards a neighbouring Sb)"}}}, "ground_state": {"method": "r²SCAN", "program": "dft", "energy_above_hull_meV_per_atom": 56, "magnetic_order": "none"}, "notes_on_the_results": {"notes": ["The parameters are for atoms at rest. Velocities are for the γ ray of 77.3 keV. The splitting has the sign of eQVzz, for the ground level's tabulated quadrupole moment Q of +547 mb (Stone, IAEA, INDC(NDS)-0833, 2021). A site's number counts its element's sites in the structure's order.", "At Au1 the isomer shift comes out as +3.13 mm/s.", "At Au1 the calculation gives a quadrupole splitting of +0.05 mm/s, from Vzz = +0.46 along b (towards a neighbouring Sb) and η = 0.16 (a coarser mesh of k-points changes it by 0.10 mm/s), with Vzz in 10²¹ V/m². The mesh changes the quadrupole splitting by more than its size, so it isn't given as a value.", "At Au2 the isomer shift comes out as +2.66 mm/s.", "At Au2, a coarser mesh of k-points changes the quadrupole splitting by 0.03 mm/s.", "At Au3 the isomer shift comes out as +2.69 mm/s.", "At Au3, a coarser mesh of k-points changes the quadrupole splitting by 0.03 mm/s.", "At Au4 the isomer shift comes out as +3.47 mm/s.", "At Au4, a coarser mesh of k-points changes the quadrupole splitting by 0.03 mm/s.", "By Löwdin's projections in the DFT code, Au2's d orbitals hold 9.69 electrons, and dxy + dx²−y² − (dxz + dyz)/2 − dz² is −0.04, with z along the axis of Vzz; Au3's d orbitals hold 9.68 electrons, and dxy + dx²−y² − (dxz + dyz)/2 − dz² is +0.03, with z along the axis of Vzz; Au4's d orbitals hold 9.66 electrons, and dxy + dx²−y² − (dxz + dyz)/2 − dz² is +0.05, with z along the axis of Vzz. These counts move charge from anions to cations, so they compare only between sites with like neighbours, and to about 0.03 electron. A positive imbalance makes Vzz more positive, but uneven p orbitals, which aren't counted, often outweigh it.", "The isomer shift is against a source in Pt, from the density at the nucleus by a straight line that is fitted to the measured shifts of 12 sites. It misses those by nearly a fifth of their range, so the shift isn't given as a value.", "The remaining notes are on the crystal's structure and ground state.", "The crystal's relaxation moved far from the starting structure.", "The crystal's relaxation began in space group C2/m with 10 atoms in the primitive cell, and ended within 0.03 Å of the higher symmetry of space group Immm."]}, "run_times": {"this_property": ["r²SCAN single point with electric field gradients (10 atoms, 1,875 k-points): 2.5 min on 16 vCPUs (Intel Xeon).", "r²SCAN single point with electric field gradients on a coarser k-mesh as a check (10 atoms, 960 k-points): 68 s on 16 vCPUs (Intel Xeon).", "r²SCAN single point (10 atoms, 405 k-points): 15 s on 16 vCPUs (AMD EPYC).", "Together these used 62 vCPU-minutes."]}}